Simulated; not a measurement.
{"formula": "C8H7Cl2NO", "space_group": "P2_1/c", "property": "orbital make-up of the electronic states", "method": {"name": "r²SCAN+rVV10, with Löwdin's projections of the states", "program": "our DFT code", "known_error": "In our tests on 61 crystals, our DFT code and VASP agreed within 0.05 eV on a centre and 1 point on a share nine times in ten, but another choice of orbitals often changes a share by 10 to 60% of itself, and typically moves a centre by 0.1 eV, or by 0.3 for an early metal's d and 0.7 for a metal's p."}, "notes": ["Our DFT code projects the states on free atoms' orbitals, made orthogonal by Löwdin's method, and our own script averages over energy, so counts and shares are approximate.", "A shell's centre is the mean energy of the middle 80% of its filled states, over all its element's atoms, and its marks are the means around their 10% and 90% points. Its count includes its share of the bonds, so a formally empty shell has one too.", "Energies are from the valence-band top, and states are counted down to −12 eV. A shell may have gaps between its marks, so its centre is a mean and needn't be a level. Weight in a distant band can pull a mark far out, and the centre too.", "The shares of the highest filled and the lowest empty state are means over any states that are degenerate with them. Those within 0.3 eV can differ, since a flatter band nearby can outweigh that state.", "The rest of the states lies in shells that aren't named, such as most elements' outer s, or in no orbital, as between the atoms.", "The remaining notes are on the crystal's structure and ground state.", "In a crystal of molecules, the gap in r²SCAN+rVV10 was typically 35 to 45% narrower than by G₀W₀ in our tests."], "caution": "Some of these results are doubtful; see the notes after them.", "values": {"filled_shells": {"C 2p": {"electrons_per_atom": 2.7, "centre_eV": -5.0, "lower_mark_eV": -9.1, "upper_mark_eV": -1.1}, "H 1s": {"electrons_per_atom": 0.6, "centre_eV": -5.67, "lower_mark_eV": -9.7, "upper_mark_eV": -3.5}, "O 2p": {"electrons_per_atom": 4.7, "centre_eV": -3.07, "lower_mark_eV": -6.8, "upper_mark_eV": -0.6}, "N 2p": {"electrons_per_atom": 3.8, "centre_eV": -5.82, "lower_mark_eV": -10.3, "upper_mark_eV": -0.7}, "Cl 3p": {"electrons_per_atom": 5.1, "centre_eV": -3.23, "lower_mark_eV": -6.5, "upper_mark_eV": -1.5}}, "shares_within_0.3_eV_of_the_valence_band_top_percent": {"C 2p": 56, "Cl 3p": 23, "N 2p": 12, "O 2p": 7, "the rest": 1}, "shares_within_0.3_eV_of_the_conduction_band_bottom_percent": {"C 2p": 85, "O 2p": 5, "H 1s": 2, "the rest": 7}, "shares_of_the_highest_filled_state_percent": {"C 2p": 57, "Cl 3p": 25, "N 2p": 11, "O 2p": 6, "the rest": 1}, "shares_of_the_lowest_empty_state_percent": {"C 2p": 87, "O 2p": 4, "H 1s": 2, "the rest": 7}}, "structure": {"cell": {"a": 5.824, "b": 4.696, "c": 30.117, "beta": 99.99}, "sites": [["C", "4e", 0.0071, -0.0437, 0.3004], ["C", "4e", 0.0977, 0.2488, 0.8664], ["C", "4e", 0.0973, 0.6497, 0.1171], ["C", "4e", 0.1486, 0.3428, 0.8255], ["C", "4e", 0.1869, 0.1427, 0.6833], ["C", "4e", 0.2261, 0.5776, 0.045], ["C", "4e", 0.2416, 0.4511, 0.1428], ["C", "4e", 0.2782, 0.7741, 0.5039], ["H", "4e", 0.0482, -0.1213, 0.2688], ["H", "4e", 0.1918, 0.569, 0.4981], ["H", "4e", 0.1344, 0.5403, 0.5692], ["H", "4e", 0.3011, 0.2611, 0.8136], ["H", "4e", 0.23, 0.5873, 0.9748], ["H", "4e", 0.3947, 0.1276, 0.6311], ["H", "4e", 0.4658, 0.7375, 0.5079], ["O", "4e", 0.2532, 0.1812, 0.5502], ["N", "4e", 0.1461, 0.7534, 0.5757], ["Cl", "4e", 0.2839, 0.4912, 0.3981], ["Cl", "4e", 0.368, 0.1087, 0.2147]], "relaxed_in": "r²SCAN+rVV10", "starting_structure": "a measured one from the Crystallography Open Database"}, "ground_state": {"method": "r²SCAN+rVV10", "program": "our DFT code", "energy_above_hull_meV_per_atom": 263, "magnetic_order": "none"}, "notes_on_the_results": {"notes": ["What a shell has below the lowest energy that is counted, as in the 2s bands of N, O and F, is left out, so its count can be short. That limit may run through a band here, so the marks and centres of N 2p may depend on it.", "The remaining notes are on the crystal's structure and ground state.", "The crystal's relaxation moved far from the starting structure.", "Its volume ends 9% smaller and its cell's c ends 7% shorter than in the measured structure from which it began. The calculation leaves out thermal and zero-point expansion."]}, "run_times": {"this_property": ["Our DFT code, r²SCAN+rVV10 single point with density of states (76 atoms, 90 k-points, 360-point k-mesh for the density of states): 7.7 min on 16 vCPUs (Intel Xeon)."]}}